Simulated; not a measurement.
{"material": "amorphous SiO₂/largely crystalline HfO₂ with an oxide layer of 50% Nb and 50% Zr", "family": "dipole layers between amorphous silica and largely crystalline hafnia", "design": {"dopant": "Nb", "codopant": "Zr", "share": 50}, "added_cations_1e14_per_cm2": {"Nb": 3.63, "Zr": 3.63}, "method": "Learned potentials made this structure. NEP89 quenched the two films, and PET-MAD relaxed them, and then, with every mass set to 25 u, melted the middle of the stack at 5000 K, held it at 3200 K for 4.5 ps, cooled it to 1400 K in 9 ps and then to 100 K, and relaxed it. r²SCAN at 500 eV (PAW, Γ point, dipole correction) then relaxed it for up to 12 steps, towards 0.12 eV/Å. Atoms tagged 0 stayed where the potentials put them, and those tagged 2 moved as one body. The undoped stacks' and crystalline oxides' values were calculated beforehand in the DFT code, with the same PAW files. A threshold shift is the vacuum step of a blank, which is the same stack with a layer of HfO₂, less this stack's.", "check_against_measurements": "This method missed its check: for six elements, differences between mean shifts were 0.32 V off, where 0.25 was allowed and predicting no change gives 0.44. That supports a large change's direction, and not its size. The other quantities are unchecked. No measured shift was compared for Nb. No measured shift was compared for Zr.", "limits": "There is no silicon channel, gate metal or fixed charge, and the layer was put at the interface by hand. The potentials have no explicit long-range electrostatics. PET-MAD's energies favour large dipoles more than r²SCAN's do, so it probably exaggerates differences between layers. The slab's free faces can set its gap. The melt's height is fixed by an assumed volume for each oxide, which the added thickness mostly repeats.", "note": "This is one small glass. Its step scatters from glass to glass by 0.6 to 1.2 V, depending on the layer, so only the mean of many is a prediction. A state's shares are as the DFT code divides it among the atoms, and another division would give other shares.", "zero_of_the_shifts": "The blank only adds HfO₂ to HfO₂, which should shift nothing, yet its vacuum step lies 0.26 ± 0.05 V from that of the stack with no layer, for an unknown cause. So the zero of these shifts is unsure by about that much, and those from the blank were mostly more negative than the measured ones. This layer's mean shift is negative from the blank and positive from the stack with no layer, so the calculation doesn't show which way it moves a threshold.", "threshold_shift_of_all_cells_V": {"mean": -0.132, "standard_error": 0.067, "cells": 126, "mean_from_the_stack_with_no_layer": 0.133}, "r2SCAN": {"vacuum_step_hafnia_less_silica_eV": -1.864, "slab_gap_eV": 3.574, "highest_filled_state_shares": {"Si": 0.04, "O": 0.96, "Hf": 0.0, "Nb": 0.0, "Zr": 0.0}, "lowest_empty_state_shares": {"Si": 0.0, "O": 0.33, "Hf": 0.04, "Nb": 0.54, "Zr": 0.09}, "threshold_shift_V": -0.278, "largest_force_left_eV_per_angstrom": 0.255, "dopants": {"Nb": {"effective_coordination_number": 4.22, "oxygen_bond_angstrom": 1.892, "share_of_its_oxygens_on_Si": 0.28, "share_of_its_oxygens_on_Hf": 0.44}, "Zr": {"effective_coordination_number": 5.5, "oxygen_bond_angstrom": 2.09, "share_of_its_oxygens_on_Si": 0.48, "share_of_its_oxygens_on_Hf": 0.38}}, "Si_O_Si_bridges": 39, "oxygens_on_one_Si": 18, "O_O_bonds": 0}, "structure_from_the_learned_potentials": {"cell_angstrom": [10.5, 10.5, 30.0], "elements": "Si Si O O O Si O Si Si O O Si O O Si O O O O O O Si O O Si Si Si Si O O O Si O O O O Si O Si O O O O O Si O O O Si O O Si O Si O O Si O O O Si O Si O O O O O Si O Si O Hf O Hf O O O O O O O O O Hf Hf Hf Hf O O O O O O O Hf Hf Hf O O O O O Hf Hf O O O O Hf O Hf O O O Hf O Hf Hf O Hf O O Hf O O O O Hf Hf Hf O Hf O O O O O Hf O Hf O O O Nb O O Zr O O O Zr O Zr O O O Nb O O O Nb O O O O O Nb Zr O", "tags": "11010011101110000100101101000010011000100000001101111100010111110011101111111111112121212122211211222122222122221212212212121221212111212111122211111111111111111111111111", "positions_angstrom": [[6.445, 3.894, 13.149], [5.862, 7.638, 9.769], [6.332, 1.3, 5.4], [1.921, 6.151, 14.919], [5.314, 8.679, 8.607], [4.929, 1.329, 6.254], [10.47, 2.806, 14.669], [7.271, 3.121, 10.303], [2.386, 10.185, 10.874], [9.841, 3.925, 7.127], [4.852, 3.388, 13.123], [6.191, 10.31, 13.568], [10.121, 0.202, 15.136], [1.359, 10.039, 5.646], [8.41, 9.022, 7.594], [3.289, 8.158, 5.827], [5.456, 6.79, 6.623], [8.072, 1.706, 10.464], [3.045, 9.826, 7.839], [9.927, 9.384, 7.165], [4.424, 7.229, 10.372], [8.284, 3.799, 7.588], [3.071, 2.548, 10.004], [1.688, 6.29, 10.09], [10.483, 0.13, 6.292], [0.861, 7.397, 10.91], [7.74, 1.018, 6.174], [6.879, 6.454, 7.318], [4.402, 2.863, 6.334], [0.426, 1.409, 7.162], [1.375, 0.658, 10.047], [3.821, 6.833, 6.606], [3.861, 0.31, 5.563], [6.489, 5.433, 13.594], [7.0, 2.808, 14.215], [8.003, 7.577, 6.989], [0.567, 2.962, 7.553], [3.082, 6.84, 8.084], [1.483, 2.253, 10.291], [7.867, 2.301, 7.161], [8.279, 9.181, 9.186], [9.19, 0.723, 5.42], [6.716, 6.516, 8.937], [3.444, 5.372, 5.979], [4.472, 10.071, 8.613], [1.948, 3.514, 6.979], [1.02, 2.001, 18.439], [5.679, 3.04, 9.899], [2.856, 9.693, 6.209], [8.642, 7.454, 13.322], [9.239, 1.391, 12.916], [3.274, 6.261, 9.676], [6.972, 8.0, 10.929], [8.257, 0.764, 11.783], [8.104, 3.951, 9.18], [0.556, 2.949, 9.171], [3.469, 4.04, 6.929], [9.774, 7.523, 10.534], [7.447, 10.14, 6.956], [6.707, 0.566, 12.23], [3.942, 8.548, 17.658], [3.898, 10.274, 10.172], [9.942, 3.978, 15.66], [7.247, 3.844, 11.744], [3.98, 4.497, 8.434], [5.157, 0.792, 7.787], [3.764, 4.98, 10.689], [8.909, 9.791, 11.553], [4.194, 3.674, 9.865], [7.414, 4.981, 6.893], [8.503, 8.538, 10.626], [7.377, 10.397, 14.656], [7.688, 1.784, 20.381], [2.409, 2.764, 20.968], [7.644, 8.614, 20.167], [4.936, 7.0, 15.295], [9.361, 2.76, 20.909], [9.788, 0.264, 20.01], [4.48, 1.03, 19.689], [9.512, 8.234, 20.859], [5.662, 8.325, 20.898], [3.297, 5.385, 20.422], [2.418, 9.577, 24.592], [3.719, 3.232, 18.274], [2.416, 2.892, 23.066], [3.697, 9.983, 20.568], [5.916, 8.141, 23.072], [1.729, 3.777, 18.112], [4.167, 6.738, 22.586], [5.495, 4.596, 19.399], [9.418, 9.573, 24.596], [7.666, 9.26, 22.779], [2.416, 1.516, 24.538], [5.437, 1.916, 16.465], [5.1, 9.562, 17.179], [4.169, 0.227, 24.163], [0.585, 9.154, 19.797], [5.65, 3.722, 17.517], [2.417, 6.767, 24.541], [0.667, 9.26, 22.776], [0.67, 6.739, 22.585], [7.962, 8.745, 18.191], [0.666, 4.01, 22.773], [5.917, 2.893, 23.066], [7.668, 0.226, 24.164], [2.414, 4.325, 24.593], [7.665, 6.74, 22.585], [1.837, 0.119, 20.598], [4.166, 1.489, 22.582], [7.667, 5.476, 24.165], [0.669, 1.488, 22.58], [9.417, 2.892, 23.066], [6.853, 2.386, 18.59], [5.918, 4.321, 24.595], [2.632, 5.647, 17.493], [4.166, 5.476, 24.167], [7.668, 1.488, 22.582], [5.013, 6.416, 20.068], [0.668, 5.476, 24.164], [9.417, 6.763, 24.539], [0.602, 1.81, 20.35], [4.167, 4.011, 22.778], [0.96, 7.129, 19.141], [9.417, 8.142, 23.07], [2.325, 8.087, 21.012], [4.17, 9.263, 22.775], [9.417, 1.512, 24.535], [6.697, 5.333, 16.983], [2.418, 8.143, 23.069], [6.343, 0.516, 17.734], [0.668, 0.227, 24.162], [8.681, 3.253, 16.326], [4.237, 2.99, 20.21], [4.887, 0.639, 14.083], [5.916, 9.57, 24.6], [8.139, 0.57, 16.914], [9.418, 4.323, 24.593], [0.796, 4.462, 19.688], [9.24, 9.421, 16.393], [7.143, 6.729, 19.496], [1.48, 6.04, 20.68], [5.918, 1.511, 24.533], [7.668, 4.011, 22.776], [5.914, 6.762, 24.541], [7.704, 6.781, 17.593], [0.192, 9.031, 17.763], [2.172, 0.122, 12.44], [0.935, 1.418, 13.422], [3.091, 9.257, 18.838], [6.962, 0.012, 19.759], [4.697, 7.259, 18.352], [6.646, 7.28, 14.214], [9.434, 6.363, 17.553], [8.549, 1.64, 15.016], [6.072, 2.738, 21.051], [2.829, 7.969, 16.619], [4.356, 4.204, 15.792], [3.496, 5.971, 15.798], [0.854, 6.935, 12.474], [1.091, 2.59, 11.827], [2.643, 2.1, 14.561], [10.204, 6.826, 13.94], [0.561, 4.55, 16.672], [9.566, 5.23, 14.666], [10.494, 7.928, 15.444], [5.797, 8.778, 13.304], [1.741, 8.716, 10.715], [4.434, 2.35, 14.67], [0.956, 6.984, 17.111], [7.762, 7.813, 15.895]]}, "structure_after_r2SCAN": {"cell_angstrom": [10.5, 10.5, 30.0], "elements": "Si Si O O O Si O Si Si O O Si O O Si O O O O O O Si O O Si Si Si Si O O O Si O O O O Si O Si O O O O O Si O O O Si O O Si O Si O O Si O O O Si O Si O O O O O Si O Si O Hf O Hf O O O O O O O O O Hf Hf Hf Hf O O O O O O O Hf Hf Hf O O O O O Hf Hf O O O O Hf O Hf O O O Hf O Hf Hf O Hf O O Hf O O O O Hf Hf Hf O Hf O O O O O Hf O Hf O O O Nb O O Zr O O O Zr O Zr O O O Nb O O O Nb O O O O O Nb Zr O", "tags": "11010011101110000100101101000010011000100000001101111100010111110011101111111111112121212122211211222122222122221212212212121221212111212111122211111111111111111111111111", "positions_angstrom": [[6.698, 4.182, 13.254], [5.865, 7.643, 9.771], [6.332, 1.3, 5.4], [2.19, 6.691, 14.916], [5.314, 8.679, 8.607], [4.929, 1.329, 6.254], [10.643, 3.149, 14.426], [7.288, 3.216, 10.373], [2.433, 10.242, 10.892], [9.841, 3.925, 7.127], [5.111, 3.674, 13.4], [6.475, 10.597, 13.939], [10.389, 0.589, 15.295], [1.359, 10.039, 5.646], [8.41, 9.022, 7.594], [3.289, 8.158, 5.827], [5.456, 6.79, 6.623], [8.083, 1.808, 10.587], [3.045, 9.826, 7.839], [9.927, 9.384, 7.165], [4.427, 7.223, 10.37], [8.284, 3.799, 7.588], [3.118, 2.534, 9.945], [1.665, 6.378, 10.125], [10.483, 0.13, 6.292], [0.858, 7.484, 10.967], [7.74, 1.018, 6.174], [6.879, 6.454, 7.318], [4.402, 2.863, 6.334], [0.426, 1.409, 7.162], [1.399, 0.694, 10.072], [3.821, 6.833, 6.606], [3.861, 0.31, 5.563], [6.795, 5.728, 13.662], [7.401, 3.189, 14.313], [8.003, 7.577, 6.989], [0.567, 2.962, 7.553], [3.082, 6.84, 8.084], [1.534, 2.29, 10.264], [7.867, 2.301, 7.161], [8.279, 9.181, 9.186], [9.19, 0.723, 5.42], [6.716, 6.516, 8.937], [3.444, 5.372, 5.979], [4.472, 10.071, 8.613], [1.948, 3.514, 6.979], [1.208, 2.551, 18.71], [5.692, 3.121, 10.0], [2.856, 9.693, 6.209], [8.938, 7.746, 13.655], [9.465, 1.447, 12.957], [3.241, 6.297, 9.687], [6.95, 8.039, 10.951], [8.368, 0.89, 11.902], [8.104, 3.951, 9.18], [0.556, 2.949, 9.171], [3.469, 4.04, 6.929], [9.761, 7.606, 10.648], [7.447, 10.14, 6.956], [6.889, 0.832, 12.564], [4.381, 8.909, 17.775], [3.93, 10.297, 10.169], [10.501, 4.184, 15.656], [7.305, 4.038, 11.766], [3.98, 4.497, 8.434], [5.157, 0.792, 7.787], [3.69, 4.987, 10.682], [8.842, 9.875, 11.577], [4.196, 3.708, 9.864], [7.414, 4.981, 6.893], [8.475, 8.609, 10.657], [7.758, 10.659, 14.934], [7.992, 2.225, 20.624], [2.682, 3.308, 21.213], [7.856, 9.014, 20.355], [5.182, 7.192, 15.483], [9.574, 3.342, 21.168], [9.925, 0.918, 20.315], [4.751, 1.385, 19.882], [9.696, 8.821, 21.14], [5.871, 8.761, 21.079], [3.474, 6.129, 20.571], [2.658, 10.107, 24.842], [3.922, 3.695, 18.541], [2.656, 3.423, 23.317], [3.872, 10.322, 20.762], [6.155, 8.672, 23.322], [2.003, 4.28, 18.294], [4.406, 7.269, 22.836], [5.69, 4.999, 19.654], [9.657, 10.104, 24.847], [7.906, 9.791, 23.03], [2.655, 2.047, 24.789], [5.645, 2.389, 16.72], [5.529, 9.943, 17.341], [4.408, 0.758, 24.414], [0.664, 9.811, 20.041], [5.862, 4.188, 17.757], [2.656, 7.298, 24.792], [0.906, 9.791, 23.027], [0.909, 7.27, 22.836], [8.416, 9.042, 18.441], [0.906, 4.541, 23.024], [6.156, 3.424, 23.317], [7.907, 0.757, 24.415], [2.654, 4.856, 24.843], [7.904, 7.271, 22.836], [2.056, 0.672, 20.658], [4.405, 2.02, 22.833], [7.907, 6.007, 24.416], [0.909, 2.019, 22.831], [9.656, 3.423, 23.316], [7.065, 2.87, 18.845], [6.158, 4.852, 24.846], [2.648, 6.249, 17.684], [4.406, 6.007, 24.418], [7.908, 2.019, 22.832], [5.278, 6.857, 20.208], [0.907, 6.007, 24.415], [9.657, 7.294, 24.79], [0.849, 2.456, 20.602], [4.407, 4.541, 23.029], [1.087, 7.813, 19.434], [9.656, 8.673, 23.321], [2.532, 8.713, 21.273], [4.409, 9.794, 23.026], [9.656, 2.043, 24.785], [7.123, 5.64, 17.218], [2.657, 8.674, 23.32], [6.581, 1.016, 17.977], [0.907, 0.758, 24.413], [9.285, 3.512, 16.452], [4.524, 3.277, 20.437], [5.222, 0.984, 14.495], [6.156, 10.101, 24.851], [8.362, 1.016, 17.151], [9.657, 4.854, 24.844], [1.019, 5.02, 19.885], [9.37, 9.879, 16.505], [7.463, 7.101, 19.706], [1.643, 6.618, 20.871], [6.157, 2.041, 24.784], [7.907, 4.541, 23.027], [6.154, 7.292, 24.792], [8.175, 7.073, 17.842], [0.441, 9.709, 17.964], [2.288, 0.222, 12.455], [1.131, 1.598, 13.422], [3.564, 9.538, 19.024], [7.27, 0.434, 19.927], [5.077, 7.551, 18.386], [6.941, 7.506, 14.478], [9.936, 6.69, 17.719], [8.864, 2.037, 15.095], [6.336, 3.166, 21.307], [3.214, 8.47, 16.718], [4.446, 4.576, 16.039], [3.612, 6.373, 15.964], [0.934, 7.102, 12.549], [1.219, 2.696, 11.796], [2.84, 2.316, 14.61], [10.568, 7.186, 14.195], [1.363, 4.38, 16.443], [10.042, 5.597, 14.97], [10.758, 8.402, 15.691], [6.093, 9.062, 13.671], [1.752, 8.791, 10.746], [4.573, 2.698, 14.921], [1.277, 7.848, 17.417], [8.01, 8.097, 16.182]]}, "run_times": ["melt and quench of 2 cells with the learned potential PET-MAD, 64 runs (170 atoms): 2,002 to 7,638 s each on 4 vCPUs (AMD EPYC, Intel Xeon).", "r²SCAN relaxation, 128 runs (170 atoms): 120 to 1,322 s each on 16 vCPUs (AMD EPYC, Intel Xeon).", "HSE06 single point, 4 runs (170 atoms): 693 to 792 s each on 16 vCPUs (AMD EPYC)."]}